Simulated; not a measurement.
{"formula": "PbZrO3", "space_group": "Pm-3m", "property": "band gap's change with temperature", "method": {"name": "the non-adiabatic theory of Allen, Heine and Cardona, with r²SCAN's electrons and harmonic phonons from displaced atoms in a supercell", "program": "VASP 6.6.1, with our DFT code for the Born charges and the electronic permittivity; phonopy 4.13.0 to test the phonons; and our own scripts for the force constants", "known_error": "In our tests on tetrahedral group IV, III–V and II–VI semiconductors, 12 slopes near 300 K were typically 12% off measurement, mostly too gentle, and 15 zero-point shifts 40% off (most against the values in Miglio et al., arXiv:2011.12765), mostly too large in size, but other crystals may err far more: in LiH the method missed nearly all of the gap's measured fall from 0 to 300 K."}, "notes": ["The values leave out spin–orbit coupling.", "The remaining notes are on the crystal's structure and ground state.", "The gap in r²SCAN is typically 20 to 30% too narrow, by our tests.", "With spin–orbit coupling a gap in r²SCAN is usually too narrow, so it needn't be nearer the real one than the gap without."], "caution": "The crystal's structure or ground state is in some doubt; see the notes after the results.", "structure": {"cell": {"a": 4.16}, "sites": [["Pb", "1a", 0, 0, 0], ["Zr", "1b", 0.5, 0.5, 0.5], ["O", "3c", 0, 0.5, 0.5]], "relaxed_in": "r²SCAN", "starting_structure": "a calculated one from the Materials Project"}, "values": {"slope_at_300_K_meV_per_K": null, "zero_point_shift_meV": null, "shift_at_300_K_meV": null}, "ground_state": {"method": "r²SCAN", "program": "our DFT code", "energy_above_hull_meV_per_atom": 92, "band_gap_eV": 2.85, "band_gap_with_spin_orbit_eV": 2.48, "magnetic_order": "none"}, "notes_on_the_results": {"notes": ["No shift is given. In r²SCAN it has an imaginary phonon, of 23i meV, away from Γ, so there are no harmonic vibrations to average over. That phonon's wave vector is (0.5, 0.5, 0.5), in the reciprocal axes of the cell that is given. Anharmonicity, which is left out, may still hold a warm crystal in this structure.", "The remaining notes are on the crystal's structure and ground state.", "Another structure of this formula, a measured one (COD 2003071) in space group Pbam, lies 58 meV per atom below the crystal."]}, "run_times": {"this_property": ["Our DFT code, r²SCAN single point (5 atoms, 256 k-points): 4 s on 4 vCPUs (AMD EPYC).", "Our DFT code, r²SCAN DFPT permittivity and Born charges with their ground state (5 atoms, 256 k-points, 256-point k-mesh for the density and further k-points of its own for the field's response): 10 s on 4 vCPUs (AMD EPYC).", "The learned potential PET-OMAD, relaxation, and quasi-harmonic phonons in supercells (5-atom unit cell): 28 s on 4 vCPUs (AMD EPYC).", "The learned potential PET-MAD, relaxation, and quasi-harmonic phonons in supercells (5-atom unit cell): 53 s on 4 vCPUs (AMD EPYC)."]}}